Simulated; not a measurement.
{"formula": "PbLa2Br2", "space_group": "P-3m1", "property": "relaxed structure and formation energy", "method": {"name": "r²SCAN+rVV10", "program": "our DFT code", "known_error": "On layered crystals in our tests, it missed measured formation enthalpies by 0.08 eV per atom and volumes by 1.9% on average. Its competing phases and elements may have used any of our builds. Put on one zero, their energies agreed within 0.13 meV per atom in nine of ten, but about one magnetic run in fifty ended in another state."}, "notes": ["The values with spin–orbit coupling rest on a further run, with no atom moved. All the others leave it out. In our tests on six compounds, our DFT code and VASP differed by 0.01 eV per atom on average in the coupling's effect on the formation energy.", "The hull is built from a list of measured and predicted phases of these elements, in the same method. Most of those were relaxed by a learned potential and then loosely by DFT, which in a few left the potential's cell as it was.", "Without spin–orbit coupling, which lowers free atoms of Tl, Pb, Bi and Po, the cohesive energy is too high.", "Our list of phases has no other structure of this formula, so none was compared.", "Its two gaps alone don't show whether spin–orbit coupling has inverted the bands.", "Without spin–orbit coupling, the gap in r²SCAN+rVV10 of a compound of Pb, Bi or Po can be far wider than the real one, as it is in PbTe and Bi₂Te₃.", "With spin–orbit coupling a gap in r²SCAN+rVV10 is usually too narrow, unless the bands are inverted, so it needn't be nearer the real one than the gap without."], "caution": "Some of these results are doubtful; see the notes after them.", "values": {"formation_energy_eV_per_atom": -1.61, "energy_above_hull_meV_per_atom": 11, "cohesive_energy_eV_per_atom": 4.52, "band_gap_eV": 0.42, "gap_is_direct": false, "least_direct_gap_eV": 0.67, "density_g_per_cm3": 6.09, "volume_Å3_per_atom": 35.16, "magnetic_order": "none", "formation_energy_with_spin_orbit_eV_per_atom": -1.627, "band_gap_with_spin_orbit_eV": 0.14, "least_direct_gap_with_spin_orbit_eV": 0.53, "dimensions_of_bonding": 2, "is_polar": false, "nearest_neighbours_Å": {"La–Br": 3.11, "Pb–La": 3.23}, "neighbours": {"Pb": "6 La at 3.23 Å [octahedron]", "La": "3 Br at 3.11 Å and 3 Pb at 3.23 Å", "Br": "3 La at 3.11 Å"}, "lowest_mixture_of_other_formulas": [{"formula": "LaBr3", "space_group": "P6_3/m", "share_of_atoms": 0.469, "formation_energy_eV_per_atom": -2.301, "structure_is_from": "the Materials Project"}, {"formula": "La5Pb3Br", "space_group": "P6_3/mcm", "share_of_atoms": 0.434, "formation_energy_eV_per_atom": -1.082, "structure_is_by_analogy": true}, {"formula": "La3Pb4", "space_group": "Cmcm", "share_of_atoms": 0.097, "formation_energy_eV_per_atom": -0.752, "structure_is_by_analogy": true}], "energy_above_that_mixture_meV_per_atom": 11}, "structure": {"cell": {"a": 4.614, "c": 9.538}, "sites": [["Pb", "1a", 0, 0, 0], ["La", "2d", "1/3", "2/3", 0.1918], ["Br", "2d", "1/3", "2/3", 0.64]], "relaxed_in": "r²SCAN+rVV10", "before_relaxation": {"source": "a calculated one from the Open Quantum Materials Database", "space_group": "P-3m1", "cell": {"a": 4.594, "c": 10.304}, "sites": [["Pb", "1a", 0, 0, 0], ["La", "2d", "1/3", "2/3", 0.1799], ["Br", "2d", "1/3", "2/3", 0.6612]]}}, "notes_on_the_results": {"notes": ["DFT reaches this structure both by itself and after a learned potential has taken the relaxation's first steps. No distortion of lower symmetry was looked for, except any that an order of spins or orbitals brings, so the crystal may be unstable against one.", "With a gap as narrow as this crystal's, r²SCAN+rVV10 can put the wrong valley lowest, as it does in Ge.", "Through its 3 Br, La shares corners with 6 La (La–Br–La 96°). That count leaves out Pb.", "The strongest bonds, judged by their lengths, form layers, and the shortest contact between those is Br–Br at 3.77 Å.", "The formation energy is relative to fcc Pb, double hcp La and solid Br₂.", "The relaxed crystal is itself among the listed phases, one from OQMD.", "No moments survive from a start with parallel spins.", "The band gap is indirect, from Γ to M. The least direct gap lies at M."]}, "run_times": {"relaxation_and_ground_state": ["The learned potential PET-MAD, first guess at the structure, which DFT may not use (5 atoms): 15 s on 4 vCPUs (AMD EPYC).", "Our DFT code, r²SCAN+rVV10 single point, 5 runs (5 atoms): from 4 s (72 k-points) to 8 s (75 k-points, spin-polarised) on 4 vCPUs, summing to 32 s.", "Our DFT code, r²SCAN+rVV10 relaxation, 4 runs (5 atoms): from 9 s (75 k-points, 5 steps) to 11 s (243 k-points, 3 steps) on 4 vCPUs, summing to 40 s.", "Our DFT code, r²SCAN+rVV10 single point with band energies, 2 runs (5 atoms, 196 k-points): 10 s (bands at 22 k-points) and 12 s (bands at 113 k-points) on 4 vCPUs (Intel Xeon).", "Our DFT code, r²SCAN+rVV10+SOC single point with band energies (5 atoms, 72 k-points, bands at 10 k-points): 9 s on 4 vCPUs (Intel Xeon 6975P-C).", "Our DFT code, r²SCAN+rVV10+SOC single point with band energies (5 atoms, 72 k-points, with a search for the band edges over many further k-points): 4 s on one H100 GPU.", "Together these used 7.9 vCPU-minutes and 4 s of an H100."]}}